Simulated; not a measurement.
{"reaction": "Te(NiPr2)2 → Te(NHiPr)(NiPr2) + propene", "what": "Loss of an alkene from NiPr2 in bis(diisopropylamido)tellurium, in the gas", "ligands": {"NiPr2": "diisopropylamido", "NHiPr": "isopropylamido"}, "about": "Each species is calculated as one uncharged molecule in vacuum, in its lowest form found, whatever its form in a real solid, liquid or vapour. Molecules are chosen to fill series, and some have never been made.", "series": ["Loss of an alkene from NiPr2 in M(NiPr2)2, in the gas", "Loss of an alkene from X in TeX2, in the gas"], "method": {"program": "The DFT code, in Gaussian basis sets, with all electrons and scalar relativity (X2C).", "structures": "Shapes, conformers and spins were searched with the learned potential OrbMol-v2. The lowest few of each spin were then relaxed in PBE0-D3(BJ), which also gave the harmonic vibrations. That used x2c-TZVPPall on C and H, and the energies' basis on other atoms.", "energies": "Single points on those structures, each with a search for lower electronic states, in x2c-TZVPPall (quadruple zeta from K on) with added diffuse functions, and with no counterpoise correction. Open shells are unrestricted, and so is a singlet where that lowers it. Each species has the spin that is lowest in ωB97M-V, which is the main method. ωB97M(2) is a double hybrid.", "CCSD(T)": "On restricted Hartree–Fock orbitals, in x2c-TZVPPall, plus MP2's change on going to x2c-QZVPPall with added diffuse functions. Hf to Hg instead have cc-pwCVTZ-PP and cc-pwCVQZ-PP, with core potentials. The valence is correlated, with any shells just under it, and the rest is frozen. It isn't extrapolated to a complete basis.", "thermal_terms": "An ideal gas at 1 bar, of rigid rotors with PBE0-D3(BJ)'s unscaled harmonic vibrations. The entropy of modes under about 100 cm⁻¹ is damped by Grimme's formula. Only one conformer counts, so entropies and free energies of floppy molecules are rough. All the methods share these terms, and the spin–orbit shift.", "charges_and_bond_orders": "Intrinsic charges and spin populations come from the DFT code's own form of intrinsic atomic orbitals, and bond orders are Wiberg–Mayer indices in similar orbitals.", "spin_orbit_coupling": "Its shift is that of self-consistent two-component PBE0, in a triple-zeta basis with spin–orbit core potentials on heavy atoms. A light degenerate radical has its first-order lowering instead, and a free F, Cl or Br atom has its hydride's shift plus that lowering (an atom's from the DFT code's built-in PBE atom)."}, "check_against_measurements": "This kind of step is unchecked, as the check had no such case. On 16 measured enthalpies of reductive elimination (of H2, CH4, SiH4 or a halogen, mostly from groups 13 and 14), ωB97M-V is off by a mean of 11 kJ/mol (3.7%), and passes the marks that were set beforehand.", "check_of_the_search": "Of 139 random reactions that were searched again, with 2.5 times the effort and other random starts, 0 of 263 species and 2 of 32 saddles came out over 4 kJ/mol lower. The largest fall in a barrier was 41 kJ/mol (13%). The reaction enthalpies moved by a mean of 0.1 kJ/mol (0.04%). That leaves out 1 whose repeat hadn't ended.", "products_less_reactants": {"enthalpy_at_298_K_kJ_per_mol": {"ωB97M-V": 62.9, "PBE0-D3(BJ)": 70.6, "r²SCAN-D4": 61.3, "ωB97M(2)": 65.2, "CCSD(T)": 61.3}, "agreement": "The 5 values agree on its sign. They span 9 kJ/mol, or 15% of ωB97M-V's.", "its_parts_kJ_per_mol": {"ωB97M-V electronic energy": 72.4, "spin–orbit shift": -0.1, "PBE0-D3(BJ) zero-point energy": -11.5, "heating to 298 K": 2.1}, "PBE0-D3(BJ)_entropy_at_298_K_J_per_mol_K": 196, "ωB97M-V_Gibbs_energy_at_1_bar_kJ_per_mol": {"298 K": 5, "500 K": -36, "700 K": -76}, "D3(BJ)_dispersion's_part_of_PBE0's_value_kJ_per_mol": 24.5}, "barrier": {"path": "One step, in the reactant's spin, in which a hydrogen moves from the alkyl group's second carbon to the ligand's donor atom, whose bond to that group breaks. No other mechanism was searched, and one may be faster.", "search": "It's the lowest found in 48 tries with the learned potential OrbMol-v2, refined in PBE0-D3(BJ). Only the potential's own saddle, which lies close by, was followed downhill to both sides.", "check_against_measurements": "This kind of step is unchecked, as the check had no such case. A check on 9 measured activation energies (of β-hydride elimination from alkyls of B, Al and Ga, and of the decay of SiH4, Si2H6 and GeH4) missed its marks, as only 5 gave a saddle in PBE0. With ωB97M-V added for such saddles, 9 of the same cases give one, and ωB97M-V is off by a mean of 10 kJ/mol (6.3%), and most on Si2H6, whose saddle lies under its products. Its changes between like molecules are 83% off, and too few are clear for a verdict.", "from_the_separate_reactants_to_the_saddle_without_tunnelling": {"enthalpy_at_298_K_kJ_per_mol": {"ωB97M-V": 267.3, "PBE0-D3(BJ)": 251.4, "r²SCAN-D4": 236.6, "ωB97M(2)": 265.0, "CCSD(T)": 258.2}, "agreement": "The 5 values agree on its sign. They span 31 kJ/mol, or 11% of ωB97M-V's.", "its_parts_kJ_per_mol": {"ωB97M-V electronic energy": 283.1, "spin–orbit shift": -0.8, "PBE0-D3(BJ) zero-point energy": -13.7, "heating to 298 K": -1.3}, "PBE0-D3(BJ)_entropy_at_298_K_J_per_mol_K": -8, "ωB97M-V_Gibbs_energy_at_1_bar_kJ_per_mol": {"298 K": 270, "500 K": 270, "700 K": 270}, "D3(BJ)_dispersion's_part_of_PBE0's_value_kJ_per_mol": -4.1}, "saddle_in_PBE0-D3(BJ)": {"imaginary_wavenumber_cm⁻¹": 1122, "breaking": [{"bond": "C–H", "length_Å": 1.679, "order": 0.28}, {"bond": "N–C", "length_Å": 1.565, "order": 0.85}], "forming": [{"bond": "N–H", "length_Å": 1.148, "order": 0.58}], "moving_hydrogen's_intrinsic_charge_e": 0.28, "centre's_intrinsic_charge_e": 0.51, "atoms_Å": "Te 0.000 0.000 0.000; C 3.981 -0.264 0.732; C 2.650 -0.948 1.016; C 2.849 -2.372 1.520; N 1.755 -0.877 -0.143; C 2.127 -1.643 -1.334; C 2.210 -0.759 -2.568; C 1.226 -2.843 -1.573; H 4.531 -0.771 -0.064; H 4.611 -0.274 1.624; H 3.823 0.773 0.431; H 2.151 -0.380 1.806; H 3.412 -2.975 0.804; H 3.416 -2.362 2.454; H 1.895 -2.867 1.702; H 3.134 -2.018 -1.132; H 2.901 0.069 -2.406; H 1.227 -0.343 -2.804; H 2.548 -1.333 -3.433; H 1.158 -3.475 -0.686; H 0.217 -2.513 -1.831; H 1.601 -3.446 -2.403; C -0.804 -3.440 2.328; C -0.822 -1.954 2.394; C -1.777 -1.253 3.332; N -1.065 -1.685 0.871; C -2.497 -1.740 0.455; C -2.598 -2.333 -0.938; C -3.213 -0.403 0.536; H 0.088 -3.920 2.723; H -0.723 -2.778 0.787; H -1.716 -3.935 2.660; H 0.181 -1.551 2.551; H -1.476 -1.489 4.353; H -1.762 -0.165 3.224; H -2.802 -1.607 3.212; H -2.964 -2.440 1.152; H -3.646 -2.422 -1.228; H -2.145 -3.324 -0.969; H -2.097 -1.695 -1.670; H -3.077 0.088 1.497; H -2.873 0.272 -0.255; H -4.284 -0.553 0.386"}}, "rates": {"method": "Transition-state theory for this one path, with no tunnelling or recrossing. It's capped where the step or its reverse would outrun the collisions of hard spheres 5 Å across. It's the forward rate alone, in the high-pressure limit, so a small molecule at a reactor's pressure can be far slower, and a surface far faster. The rates aren't checked against measurements, and an error of 10 kJ/mol changes one 8-fold at 300 °C. The methods share their entropies, whose error can be tenfold too, and isn't in the spread.", "200 °C": {"log10_of_the_rate_per_s": {"ωB97M-V": -16.8, "PBE0-D3(BJ)": -15.1, "r²SCAN-D4": -13.4, "ωB97M(2)": -16.6, "CCSD(T)": -15.8}, "spread_across_methods_in_powers_of_ten": 3.4, "in_ωB97M-V": {"set_by": "the saddle", "ΔH_kJ_per_mol": 267, "log10_of_the_prefactor_of_exp(−ΔH/RT)_per_s": 12.7}}, "300 °C": {"log10_of_the_rate_per_s": {"ωB97M-V": -11.6, "PBE0-D3(BJ)": -10.1, "r²SCAN-D4": -8.8, "ωB97M(2)": -11.4, "CCSD(T)": -10.7}, "spread_across_methods_in_powers_of_ten": 2.8, "in_ωB97M-V": {"set_by": "the saddle", "ΔH_kJ_per_mol": 267, "log10_of_the_prefactor_of_exp(−ΔH/RT)_per_s": 12.8}}, "400 °C": {"log10_of_the_rate_per_s": {"ωB97M-V": -7.8, "PBE0-D3(BJ)": -6.6, "r²SCAN-D4": -5.5, "ωB97M(2)": -7.7, "CCSD(T)": -7.1}, "spread_across_methods_in_powers_of_ten": 2.4, "in_ωB97M-V": {"set_by": "the saddle", "ΔH_kJ_per_mol": 267, "log10_of_the_prefactor_of_exp(−ΔH/RT)_per_s": 12.9}}}, "species": [{"species": "Te(NiPr2)2", "name": "bis(diisopropylamido)tellurium", "formula": "C12H28N2Te", "spin": "singlet", "starts_relaxed": {"by the learned potential": 68, "by DFT, until clearly higher": 2}, "in_PBE0-D3(BJ)": {"bonds_to_the_centre": [{"ligand": "NiPr2", "count": 2, "distances_Å": {"Te–N": 1.994}, "bond_order": 0.89, "relaxed_force_constant_N_per_m": 287, "ligand's_intrinsic_charge_e": -0.29}], "angles_degrees": {"N–Te–N": [106]}, "centre's_charge_e": {"intrinsic": 0.6, "Bader": 0.94}, "dipole_moment_D": 0.84, "highest_filled_level_eV": -5.79, "orbital_gap_eV": 5.5, "zero_point_energy_kJ_per_mol": 1021.7, "entropy_at_298_K_J_per_mol_K": 616, "strongest_harmonic_infrared_bands_[cm⁻¹,km/mol]": [[1185, 86], [1229, 159], [3042, 117], [3051, 86], [3122, 223]], "atoms_Å": "Te 0.000 0.000 0.000; C 2.125 -3.298 -1.191; C 1.737 -1.879 -1.592; C 2.637 -1.356 -2.707; N 1.684 -0.965 -0.455; C 2.916 -0.768 0.305; C 2.819 -1.298 1.727; C 3.382 0.681 0.292; H 3.151 -3.344 -0.818; H 2.060 -3.968 -2.051; H 1.461 -3.671 -0.412; H 0.719 -1.915 -1.989; H 3.676 -1.277 -2.380; H 2.615 -2.029 -3.567; H 2.307 -0.369 -3.032; H 3.681 -1.357 -0.210; H 2.511 -2.344 1.732; H 2.084 -0.724 2.295; H 3.779 -1.214 2.241; H 3.499 1.039 -0.732; H 2.654 1.320 0.796; H 4.339 0.786 0.809; C -0.437 -2.257 3.449; C -0.838 -0.977 2.724; C -2.077 -0.351 3.355; N -0.977 -1.180 1.285; C -2.024 -2.094 0.835; C -1.472 -3.232 -0.006; C -3.163 -1.385 0.113; H -0.246 -2.052 4.505; H 0.467 -2.679 3.010; H -1.225 -3.012 3.402; H -0.020 -0.263 2.842; H -1.914 -0.164 4.419; H -2.315 0.598 2.871; H -2.947 -1.006 3.266; H -2.444 -2.537 1.743; H -2.262 -3.936 -0.277; H -0.694 -3.772 0.536; H -1.037 -2.844 -0.931; H -3.583 -0.592 0.733; H -2.804 -0.937 -0.817; H -3.961 -2.088 -0.139"}}, {"species": "Te(NHiPr)(NiPr2)", "name": "(diisopropylamido)(isopropylamido)tellurium", "formula": "C9H22N2Te", "spin": "singlet", "starts_relaxed": {"by the learned potential": 44, "by DFT, until clearly higher": 2}, "in_PBE0-D3(BJ)": {"bonds_to_the_centre": [{"ligand": "NHiPr", "count": 1, "distances_Å": {"Te–N": 2.017}, "bond_order": 0.89, "relaxed_force_constant_N_per_m": 238, "ligand's_intrinsic_charge_e": -0.3}, {"ligand": "NiPr2", "count": 1, "distances_Å": {"Te–N": 1.99}, "bond_order": 0.9, "relaxed_force_constant_N_per_m": 315, "ligand's_intrinsic_charge_e": -0.3}], "angles_degrees": {"N–Te–N": [104]}, "centre's_charge_e": {"intrinsic": 0.59, "Bader": 0.92}, "dipole_moment_D": 1.78, "highest_filled_level_eV": -5.84, "orbital_gap_eV": 5.53, "zero_point_energy_kJ_per_mol": 800.9, "entropy_at_298_K_J_per_mol_K": 547, "strongest_harmonic_infrared_bands_[cm⁻¹,km/mol]": [[565, 75], [1229, 81], [3040, 85], [3124, 120], [3131, 104]], "atoms_Å": "Te 0.000 0.000 0.000; C 0.966 -3.065 -1.378; C -0.479 -2.834 -0.986; C -1.421 -3.670 -1.835; N -0.836 -1.428 -1.153; H 1.639 -2.441 -0.787; H 1.243 -4.109 -1.219; H 1.114 -2.819 -2.432; H -0.606 -3.146 0.061; H -2.462 -3.518 -1.536; H -1.324 -3.399 -2.888; H -1.195 -4.733 -1.728; H -1.841 -1.313 -1.160; C -1.771 1.375 2.690; C -1.698 -0.133 2.496; C -2.926 -0.648 1.761; N -0.456 -0.556 1.856; C 0.489 -1.338 2.650; C 1.034 -0.552 3.838; C -0.086 -2.677 3.096; H -2.686 1.658 3.217; H -0.915 1.735 3.262; H -1.771 1.880 1.720; H -1.696 -0.592 3.489; H -2.994 -0.186 0.772; H -3.840 -0.400 2.305; H -2.877 -1.731 1.633; H 1.328 -1.547 1.982; H 1.500 0.375 3.502; H 0.242 -0.298 4.546; H 1.781 -1.139 4.378; H -0.435 -3.254 2.239; H 0.675 -3.263 3.617; H -0.925 -2.549 3.784"}}, {"species": "propene", "name": "propene", "formula": "C3H6", "smiles": "C=CC", "spin": "singlet"}], "run_times": ["search over shapes, conformers and spins, with the learned potential OrbMol-v2, 3 runs (9 to 43 atoms): 18 to 679 s each on 4 vCPUs (AMD EPYC).", "PBE0-D3(BJ) relaxations and vibrations, in the DFT code, 2 runs (34 to 43 atoms): 557 to 931 s each on 16 vCPUs (AMD EPYC).", "single points in four functionals, with PBE0's charges and bond orders, in the DFT code, 3 runs (34 to 43 atoms): 220 to 396 s each on 16 vCPUs (AMD EPYC).", "PBE0-D3(BJ) relaxations and vibrations, in the DFT code (9 atoms): 12 s on 4 vCPUs (AMD EPYC).", "single points in four functionals, with PBE0's charges and bond orders, in the DFT code (9 atoms): 27 s on 4 vCPUs (AMD EPYC).", "PBE0 single points without and with spin–orbit coupling, in the DFT code, 3 runs (34 to 43 atoms): 36 to 55 s each on 16 vCPUs (AMD EPYC).", "CCSD(T) in a triple-zeta basis, and MP2 in a quadruple-zeta one, in the DFT code, 3 runs (34 to 43 atoms): 51 to 177 s each on one H200.", "PBE0 single points without and with spin–orbit coupling, in the DFT code (9 atoms): 4 s on 4 vCPUs (AMD EPYC).", "CCSD(T) in a triple-zeta basis, and MP2 in a quadruple-zeta one, in the DFT code (9 atoms): 7 s on 8 vCPUs (AMD EPYC).", "search for the saddle point, with the learned potential OrbMol-v2 (43 atoms): 2,223 s on 4 vCPUs (AMD EPYC).", "PBE0-D3(BJ) saddle search and vibrations, in the DFT code (43 atoms): 521 s on 16 vCPUs (AMD EPYC)."]}